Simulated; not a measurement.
{"material": "amorphous B₀.₆Al₀.₄O₁.₅ on monolayer WSe₂", "family": "amorphous insulators on monolayer channels", "design": {"channel": "WSe2", "host": "B", "guest": "Al", "share": 0.4, "nitrogen": 0}, "what": "one cell of amorphous B₀.₆Al₀.₄O₁.₅", "formula": "Al20B30O75", "method": "Quenched from the melt with the learned potential PET-MAD, which also gave the vibrations, and relaxed with its cell in r²SCAN (our DFT code). The gap with vibrations is from one snapshot, so its difference from the gap at rest is noisy. A gap is at Γ. It passes over one filled level for every 20 anions, and up to as many empty ones that are spread over fewer than ten atoms. The optical permittivity is from r²SCAN in VASP.", "check_against_measurements": {"summary": "This method failed its check, against 20 barriers for holes by photoemission on MoS₂ and WS₂ of one or more layers. A change of insulator was 1.31 eV off (root mean square), where 0.5 was allowed and predicting no change gives 1.28. The values were 1.0 eV off, and the worst, one each of TiO₂ and ZnO, 2.5 eV. Three changes of channel on silica were 0.95 eV off, against 0.57. Six conduction edges by internal photoemission were from 0.4 eV too low to 1.4 eV too high. These figures are from before hydrogen was tethered to the anions in the melt. The channel's gap, which the barrier for electrons subtracts, is unchecked, as are the density, the permittivity and the bonds.", "properties": {}}, "caveats": ["By our own rule, a cell is partly crystallised if its cations' strongest Bragg peak is over half a perfect crystal's. Glassy ones have 0.15 to 0.4 of it, and some lie between.", "The hybrid's gaps of these glasses can miss those of real films by about 2 eV either way. Silica's is 9.9 eV against a measured 8.9 (Afanas'ev and Stesmans, 2000)."], "quench_ps": 13.8, "partly_crystallised": false, "density_g_cm3": 1.984, "optical_permittivity_zz": 2.187, "gap_ev": {"r2scan": 4.998, "hse06": 6.101, "dielectric_dependent_pbe0": 8.926, "dielectric_dependent_pbe0_with_vibrations": 8.246}, "cations": {"Al": {"anions_around": 4.3, "median_bond_angstrom": 1.786}, "B": {"anions_around": 2.967, "median_bond_angstrom": 1.366}}, "largest_force_left_ev_angstrom": 0.043, "structure_from_learned_potential": {"lattice_angstrom": [[12.007, 0.0, 0.0], [0.0, 12.007, 0.0], [0.0, 0.0, 12.007]], "sites_fractional": [["O", 0.0981, 0.7513, 0.6171], ["O", 0.9273, 0.3296, 0.4323], ["O", 0.0425, 0.8153, 0.7993], ["O", 0.5628, 0.254, 0.9451], ["B", 0.9613, 0.4405, 0.6544], ["B", 0.3479, 0.133, 0.2047], ["Al", 0.7408, 0.959, 0.9595], ["B", 0.9445, 0.7011, 0.3979], ["O", 0.2391, 0.1794, 0.2054], ["O", 0.6054, 0.0093, 0.2227], ["B", 0.1137, 0.8063, 0.7191], ["B", 0.6456, 0.2848, 0.5822], ["B", 0.1152, 0.9217, 0.2324], ["O", 0.6887, 0.8524, 0.4834], ["O", 0.24, 0.3097, 0.6805], ["O", 0.1982, 0.4336, 0.0854], ["O", 0.1597, 0.1143, 0.3857], ["Al", 0.9807, 0.4764, 0.4136], ["B", 0.7242, 0.5533, 0.3368], ["Al", 0.2284, 0.8358, 0.564], ["O", 0.5301, 0.2091, 0.3676], ["B", 0.7003, 0.9573, 0.1992], ["Al", 0.6253, 0.7319, 0.8809], ["Al", 0.3563, 0.5684, 0.3215], ["O", 0.7743, 0.9249, 0.2897], ["Al", 0.762, 0.7981, 0.3791], ["B", 0.6676, 0.1878, 0.9628], ["Al", 0.8332, 0.244, 0.1416], ["O", 0.2233, 0.6213, 0.3254], ["O", 0.0418, 0.4412, 0.2857], ["O", 0.6853, 0.3069, 0.688], ["O", 0.5587, 0.2127, 0.5706], ["O", 0.3771, 0.3811, 0.0388], ["Al", 0.1242, 0.3002, 0.7645], ["O", 0.9572, 0.1451, 0.577], ["B", 0.9555, 0.1813, 0.6918], ["O", 0.6098, 0.9807, 0.6808], ["O", 0.69, 0.6807, 0.0018], ["Al", 0.4836, 0.2926, 0.0769], ["B", 0.7997, 0.315, 0.6924], ["O", 0.6665, 0.0843, 0.9154], ["O", 0.5831, 0.3552, 0.1553], ["O", 0.2743, 0.0808, 0.8248], ["B", 0.545, 0.1635, 0.4688], ["B", 0.8259, 0.674, 0.7979], ["B", 0.7985, 0.6942, 0.0122], ["B", 0.2234, 0.3124, 0.5693], ["O", 0.9312, 0.0862, 0.4046], ["B", 0.1851, 0.3795, 0.9936], ["O", 0.4588, 0.3189, 0.7818], ["O", 0.8567, 0.7059, 0.1058], ["O", 0.9082, 0.6432, 0.7286], ["O", 0.7779, 0.0589, 0.5356], ["O", 0.8987, 0.7198, 0.4982], ["O", 0.0855, 0.7052, 0.2102], ["O", 0.3745, 0.0557, 0.281], ["O", 0.6852, 0.6629, 0.3489], ["O", 0.7376, 0.9303, 0.0989], ["B", 0.5589, 0.66, 0.3861], ["O", 0.8235, 0.5088, 0.3767], ["B", 0.656, 0.3832, 0.2302], ["Al", 0.6553, 0.9741, 0.548], ["B", 0.4477, 0.6241, 0.7812], ["O", 0.955, 0.3258, 0.1464], ["O", 0.4172, 0.9538, 0.8254], ["O", 0.3756, 0.5302, 0.4687], ["O", 0.0347, 0.8259, 0.0353], ["Al", 0.976, 0.66, 0.6067], ["O", 0.1668, 0.9233, 0.3324], ["O", 0.6485, 0.48, 0.2936], ["O", 0.3243, 0.7594, 0.5004], ["O", 0.0487, 0.1777, 0.7492], ["O", 0.4901, 0.6985, 0.8527], ["O", 0.4603, 0.5104, 0.8069], ["B", 0.1816, 0.0013, 0.413], ["O", 0.8635, 0.115, 0.186], ["O", 0.9984, 0.92, 0.2294], ["O", 0.4802, 0.6469, 0.3089], ["B", 0.3162, 0.4309, 0.1194], ["Al", 0.9646, 0.7743, 0.1704], ["O", 0.3494, 0.4686, 0.2167], ["O", 0.8927, 0.7515, 0.3119], ["Al", 0.2669, 0.931, 0.8359], ["O", 0.6339, 0.8799, 0.8929], ["O", 0.2182, 0.859, 0.7161], ["O", 0.4237, 0.1735, 0.1308], ["O", 0.4449, 0.435, 0.6234], ["B", 0.5004, 0.2409, 0.8441], ["Al", 0.0278, 0.2148, 0.4456], ["Al", 0.9543, 0.8301, 0.9102], ["O", 0.1239, 0.2905, 0.5212], ["B", 0.4523, 0.4244, 0.7366], ["Al", 0.8929, 0.0154, 0.2776], ["Al", 0.5698, 0.9861, 0.8131], ["Al", 0.4145, 0.6596, 0.548], ["O", 0.0341, 0.6278, 0.3869], ["O", 0.8568, 0.2241, 0.7294], ["O", 0.0355, 0.4105, 0.7292], ["B", 0.3772, 0.4336, 0.5318], ["Al", 0.7906, 0.3574, 0.3932], ["O", 0.6972, 0.3261, 0.4916], ["O", 0.8691, 0.9411, 0.9046], ["B", 0.0221, 0.345, 0.2329], ["O", 0.1613, 0.3296, 0.9062], ["O", 0.1997, 0.9705, 0.5177], ["O", 0.0712, 0.2458, 0.2905], ["O", 0.9917, 0.5145, 0.5632], ["O", 0.7451, 0.2347, 0.0248], ["Al", 0.515, 0.0707, 0.3129], ["B", 0.3833, 0.0661, 0.8206], ["O", 0.55, 0.6656, 0.4953], ["O", 0.4789, 0.1301, 0.8188], ["O", 0.1763, 0.9187, 0.1383], ["B", 0.1222, 0.6495, 0.2981], ["O", 0.2071, 0.8779, 0.9509], ["O", 0.8677, 0.7046, 0.9101], ["B", 0.8777, 0.089, 0.5096], ["B", 0.1642, 0.1782, 0.2873], ["B", 0.1409, 0.8736, 0.0392], ["O", 0.7526, 0.3192, 0.2526], ["O", 0.3919, 0.6526, 0.6884], ["O", 0.5509, 0.0455, 0.4612], ["O", 0.8513, 0.4087, 0.6533], ["O", 0.7188, 0.6839, 0.7777], ["O", 0.3093, 0.3493, 0.5004]]}, "structure_after_r2scan": {"lattice_angstrom": [[11.978, -0.086, 0.036], [-0.086, 11.976, -0.137], [0.036, -0.137, 12.044]], "sites_fractional": [["O", 0.0915, 0.7612, 0.6078], ["O", 0.9279, 0.3298, 0.4289], ["O", 0.0354, 0.8287, 0.7905], ["O", 0.5652, 0.2514, 0.9467], ["B", 0.9559, 0.4583, 0.6481], ["B", 0.3547, 0.1253, 0.2101], ["Al", 0.735, 0.9493, 0.9748], ["B", 0.9486, 0.6998, 0.3786], ["O", 0.2484, 0.1778, 0.2115], ["O", 0.5936, 0.9614, 0.2412], ["B", 0.1084, 0.8149, 0.712], ["B", 0.6414, 0.2918, 0.5768], ["B", 0.1121, 0.922, 0.2247], ["O", 0.7039, 0.8513, 0.5015], ["O", 0.2352, 0.3396, 0.6814], ["O", 0.2123, 0.4615, 0.0853], ["O", 0.1647, 0.1178, 0.3901], ["Al", 0.9821, 0.4771, 0.4079], ["B", 0.7277, 0.5536, 0.3374], ["Al", 0.2289, 0.8365, 0.56], ["O", 0.5435, 0.1859, 0.3653], ["B", 0.6971, 0.9323, 0.2143], ["Al", 0.6147, 0.7231, 0.8872], ["Al", 0.3618, 0.5694, 0.3264], ["O", 0.7775, 0.9171, 0.3026], ["Al", 0.7743, 0.7937, 0.3954], ["B", 0.6664, 0.1827, 0.9681], ["Al", 0.8345, 0.2389, 0.1426], ["O", 0.2297, 0.6239, 0.3184], ["O", 0.0469, 0.4376, 0.2832], ["O", 0.681, 0.3183, 0.6819], ["O", 0.5593, 0.2118, 0.5678], ["O", 0.376, 0.368, 0.0472], ["Al", 0.1171, 0.3339, 0.7642], ["O", 0.959, 0.1519, 0.5774], ["B", 0.9542, 0.1992, 0.6885], ["O", 0.6233, 0.9836, 0.6934], ["O", 0.6895, 0.6697, 0.9986], ["Al", 0.4844, 0.2833, 0.0824], ["B", 0.7953, 0.3277, 0.6851], ["O", 0.6601, 0.0742, 0.9298], ["O", 0.5858, 0.3502, 0.1557], ["O", 0.2775, 0.0726, 0.8254], ["B", 0.5503, 0.1519, 0.4704], ["B", 0.8095, 0.6801, 0.7846], ["B", 0.7991, 0.6841, 0.0005], ["B", 0.2214, 0.3257, 0.5701], ["O", 0.9347, 0.0841, 0.4059], ["B", 0.1888, 0.4117, 0.9925], ["O", 0.4615, 0.3166, 0.7852], ["O", 0.8664, 0.6897, 0.0878], ["O", 0.8873, 0.662, 0.7058], ["O", 0.776, 0.0699, 0.5343], ["O", 0.8996, 0.7295, 0.478], ["O", 0.0915, 0.7043, 0.2014], ["O", 0.3738, 0.0468, 0.2856], ["O", 0.6909, 0.6621, 0.3598], ["O", 0.7375, 0.9155, 0.112], ["B", 0.5648, 0.662, 0.3954], ["O", 0.8266, 0.5084, 0.3754], ["B", 0.66, 0.383, 0.2278], ["Al", 0.6617, 0.9741, 0.5586], ["B", 0.4306, 0.6179, 0.7908], ["O", 0.9612, 0.3151, 0.146], ["O", 0.4218, 0.9478, 0.8243], ["O", 0.3795, 0.5312, 0.4739], ["O", 0.0363, 0.819, 0.0255], ["Al", 0.9681, 0.6728, 0.5928], ["O", 0.1612, 0.9291, 0.3253], ["O", 0.6525, 0.4838, 0.2868], ["O", 0.3287, 0.7589, 0.5041], ["O", 0.0462, 0.2071, 0.7478], ["O", 0.4782, 0.6837, 0.8697], ["O", 0.4189, 0.5033, 0.8133], ["B", 0.1821, 0.003, 0.4098], ["O", 0.8536, 0.1116, 0.1938], ["O", 0.9955, 0.9172, 0.2207], ["O", 0.4873, 0.6478, 0.3173], ["B", 0.3246, 0.4322, 0.125], ["Al", 0.9672, 0.7655, 0.1583], ["O", 0.3597, 0.4644, 0.2242], ["O", 0.8931, 0.7409, 0.2936], ["Al", 0.2724, 0.9229, 0.8345], ["O", 0.6285, 0.8712, 0.9028], ["O", 0.2174, 0.8597, 0.7115], ["O", 0.4318, 0.1603, 0.1348], ["O", 0.4464, 0.4327, 0.6273], ["B", 0.5016, 0.2387, 0.8463], ["Al", 0.0304, 0.2176, 0.4457], ["Al", 0.9499, 0.8298, 0.9052], ["O", 0.1214, 0.301, 0.523], ["B", 0.4371, 0.4188, 0.7403], ["Al", 0.8917, 0.0112, 0.2781], ["Al", 0.5744, 0.9803, 0.8224], ["Al", 0.4178, 0.6623, 0.5548], ["O", 0.0388, 0.6294, 0.3769], ["O", 0.8527, 0.2389, 0.7222], ["O", 0.0278, 0.4405, 0.728], ["B", 0.3805, 0.4343, 0.535], ["Al", 0.7912, 0.3567, 0.3922], ["O", 0.6903, 0.3344, 0.4858], ["O", 0.8636, 0.9385, 0.9175], ["B", 0.0272, 0.3383, 0.2324], ["O", 0.1556, 0.3667, 0.9047], ["O", 0.2017, 0.9683, 0.5117], ["O", 0.0768, 0.2432, 0.2911], ["O", 0.9881, 0.5266, 0.5546], ["O", 0.7476, 0.2307, 0.0258], ["Al", 0.5132, 0.0437, 0.3247], ["B", 0.3868, 0.0604, 0.82], ["O", 0.5543, 0.6701, 0.5044], ["O", 0.4803, 0.1276, 0.8196], ["O", 0.1755, 0.9164, 0.1315], ["B", 0.1291, 0.6504, 0.2886], ["O", 0.2135, 0.865, 0.9465], ["O", 0.8595, 0.7051, 0.8943], ["B", 0.8786, 0.094, 0.5093], ["B", 0.1711, 0.178, 0.2913], ["B", 0.1434, 0.8666, 0.0325], ["O", 0.7558, 0.3202, 0.251], ["O", 0.393, 0.6561, 0.694], ["O", 0.5487, 0.0325, 0.474], ["O", 0.8475, 0.4204, 0.6439], ["O", 0.7001, 0.6793, 0.775], ["O", 0.3115, 0.3494, 0.5004]]}, "run_times": ["r²SCAN and HSE06 on the channel in our DFT code, 2 runs (3 to 12 atoms): 24 to 45 s each on 16 vCPUs (AMD EPYC, Intel Xeon).", "melt, quench and vibrations of the glass with PET-MAD, 6 runs (125 atoms): 2,730 to 4,845 s each on 4 vCPUs (AMD EPYC).", "r²SCAN relaxation of the glass in our DFT code, 6 runs (125 atoms): 120 to 436 s each on 16 vCPUs (AMD EPYC, Intel Xeon).", "levels of the glass in our DFT code, once with HSE06 and twice with dielectric-dependent PBE0, 6 runs (125 atoms): 251 to 324 s each on 16 vCPUs (AMD EPYC, Intel Xeon).", "melt and quench of the film with PET-MAD, 16 runs (162 atoms): 988 to 3,281 s each on 4 vCPUs (AMD EPYC, Intel Xeon).", "relaxation of the sheet on the film with PET-MAD and D3, 16 runs (198 atoms): 589 to 755 s each on 4 vCPUs (AMD EPYC).", "r²SCAN+rVV10 relaxation of the stack in our DFT code, 16 runs (198 atoms): 75 to 157 s each on 16 vCPUs (AMD EPYC, Intel Xeon)."]}